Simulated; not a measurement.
{"formula": "TiFeIrGa", "space_group": "F-43m", "property": "band gap and magnetic moments under pressure", "method": {"name": "r²SCAN, from cells of slightly less and more volume with the shape and atoms relaxed, at 0 K", "program": "dft", "known_error": "In our tests of r²SCAN on nine mostly stiff crystals without moments, the gap's dE/d ln V was on average 1.0 eV from the measured one and its dE/dP 7 meV per GPa, though a soft crystal's error per GPa can be many times that, and those tests say nothing of a magnet's slopes."}, "notes": ["The remaining notes are on the crystal's structure and ground state.", "r²SCAN puts the magnetic metals Cr, Fe and Co too low in energy beside many of their compounds, so one that has been made can seem unstable, most of all where that element is among its competing phases.", "The ground state's two gaps alone don't show whether spin–orbit coupling has inverted the bands.", "r²SCAN can choose the wrong magnetic order, or give one to a crystal that really has none."], "caution": "Some of these results are doubtful; see the notes after them.", "structure": {"cell": {"a": 5.968}, "sites": [["Ti", "4a", 0, 0, 0], ["Fe", "4c", 0.25, 0.25, 0.25], ["Ir", "4d", 0.75, 0.75, 0.75], ["Ga", "4b", 0.5, 0.5, 0.5]], "relaxed_in": "r²SCAN", "starting_structure": "a calculated one from the Alexandria database"}, "values": {"gap_slope_with_pressure_meV_per_GPa": null, "gap_slope_with_log_volume_eV": null, "least_direct_gap_slope_with_log_volume_eV": -2.33, "log_moment_slope_with_log_volume": 10.7, "hydrostatic_bulk_modulus_GPa": 201}, "ground_state": {"method": "r²SCAN", "program": "dft", "energy_above_hull_meV_per_atom": 46, "band_gap_eV": 0.15, "band_gap_with_spin_orbit_eV": 0.13, "magnetic_order": "antiferromagnetic"}, "notes_on_the_results": {"notes": ["With 1% less and more volume (steps of 0.01 in ln V), and the shape and atoms relaxed, in the same magnetic order, the pressure changes by +2.06 and −1.95 GPa, which is a bulk modulus of 201 GPa.", "The r²SCAN gap changes by +19 meV when squeezed and by −34 meV when stretched. Those make no single slope, as the bottom of the conduction bands moves to another k-point when stretched. The squeezed side alone gives a dE/d ln V of −1.88 eV and the stretched side −3.40, and neither counts as a result.", "The least direct gap changes by +24 meV when squeezed and by −22 meV when stretched, so its dE/d ln V is −2.33 eV and its dE/dP is 11.6 meV per GPa.", "The integral of the spin density's size, which is 0.28 μB per atom, changes by −11.01% when squeezed and by +10.37% when stretched, so d ln m/d ln V is 10.69.", "Spin–orbit coupling may invert the bands, and these values, which leave it out, could then be far off.", "The remaining notes are on the crystal's structure and ground state.", "Calculated moments can open a gap as narrow as this crystal's in one that is really a metal, as r²SCAN's do in TaSe₂, though a real gap may also be wider."]}, "run_times": {"this_property": ["r²SCAN relaxation in a fixed cell, 5 runs (8 atoms, 392 k-points, spin-polarised): from 9 s (1 step) to 16 s (4 steps) on 16 vCPUs (AMD EPYC), summing to 63 s.", "r²SCAN single point with band energies, 3 runs (8 atoms, 392 k-points, bands at 150 k-points, spin-polarised): 18 to 21 s each on 16 vCPUs (AMD EPYC), summing to 60 s.", "Together these used 33 vCPU-minutes."]}}